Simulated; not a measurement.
{"what": "Modifying a surface, as before an etch: O replaced by 2 F, on bare α-Al₂O₃(1-102)", "coverage": "1 exchange in the cell, which is 0.8 per nm², or 1/5 for each (1×1) cell of the unreconstructed face", "series": "The coverage changes, through 1, 2, 5, 8 and 10 in the cell.", "method": "Plane-wave PAW DFT in our DFT code, with a smooth cutoff centred on 570 eV, a Γ-centred 2×2 mesh, a dipole correction, and Gaussian smearing of 0.02 eV, extrapolated to zero. Slabs and gases were relaxed in r²SCAN+rVV10. RPBE, rev-vdW-DF2 and HSE06 are single points on the r²SCAN+rVV10 structures and lattice, and of those only rev-vdW-DF2 has dispersion. The cell keeps the untreated lattice, so a modified layer can be strained. Energies have no zero-point, thermal or spin–orbit terms, and none is a barrier. Each slab's energy had a search for lower electronic states, spin-polarised ones included (a lighter one in HSE06). Each gas is the lowest of a few shapes, in each functional's own lowest spin, which needn't be the measured ground state.", "starting_surface": "Al₆₀O₉₀, over 121.7 Å². The slab was cut from the bulk crystal, with 3 layers of five planes, of which the lowest is held. Its back is bare and relaxed.", "search": "Basin hopping with short anneals, on the learned potentials PET-MAD-XS and PET-MAD-S (1.6), which have no spin, tried 5,387 structures, with the added atoms on the surface, in its bonds and beneath it. The lowest structures with other added elements were also tried here, first on a learned potential. The surface's own atoms could move, but none was added or lost beyond the exchange, which fixes only the net composition. A structure didn't count if a molecule had come off, if two like added atoms had bonded, if one lay among the held atoms, or if it stood over 6 Å above the starting top. DFT calculated 11 of them and relaxed 9, with PET-MAD-S choosing the optimiser's steps. The lowest in this cell needn't be the real surface's form, nor one that it can reach.", "known_errors": "This surface's values haven't been checked against measurements. On elemental metals, r²SCAN+rVV10 overbound 14 measured adatoms by a mean 12% of their bonds (0.41 eV), and RPBE erred by 5%. Against nine measured enthalpies of reactions among main-group gases, the bare electronic energies were off by a mean 2% (0.16 eV) in r²SCAN+rVV10, 8% in RPBE, 5% in rev-vdW-DF2 and 2% in HSE06. Against four of tungsten's fluorides, which also lack spin–orbit coupling, r²SCAN+rVV10 overbound by a mean 7% (0.9 eV). Removal energies haven't been checked against measurements, and aren't etch rates. They can jump by several eV between coverages, with how well the hole heals. Of about 1,600 whose remaining atoms another calculation also reached, a fifth were over 10% lower with the rest in its lowest known form. RPBE's removal energies can be far below the others'. In one test each on Si, TiN and HfO₂, relaxing the slabs in RPBE at its own volume raised them by 1, 5 and 19% (up to 0.65 eV), which closed under a fifth of that difference. A second search, twice as hard and from another seed, ended over 0.05 eV a cell above or below the first in 3 of 78 plain overlayers, and in 33 of 76 rebuilt layers. Those 33 differed by a median 3% of the mean reaction energy (0.04 eV), and four by over 10%. On the same structures and one k-point, VASP differed from our DFT code by a mean 0.7% in both 173 reaction energies (0.01 eV) and 100 removal energies (0.03 eV).", "lowest_structure_in_r²SCAN+rVV10": "The added atoms lie on the surface, and break none of its back bonds.", "reaction_energies_eV (negative is downhill)": [{"reaction": "O(surface) + 2 HF(g) → 2 F(surface) + H₂O(g)", "mean_from_the_starting_surface": {"r²SCAN+rVV10": -2.19, "RPBE": -1.8, "rev-vdW-DF2": -1.98, "HSE06": -1.95}, "methods_on_its_sign": "they agree"}, {"reaction": "O(surface) + F₂(g) → 2 F(surface) + 1/2 O₂(g)", "mean_from_the_starting_surface": {"r²SCAN+rVV10": -5.33, "RPBE": -4.84, "rev-vdW-DF2": -4.97, "HSE06": -5.15}, "methods_on_its_sign": "they agree"}], "the_modified_layer": {"about": "All in r²SCAN+rVV10, as means over each group. For the surface's own atoms, two numbers are the values before and after the modification. Bonds are judged by distance. A back bond joins two of the starting surface's atoms, other than H and terminal groups, and counts as broken once it's 25% longer or another atom has gone into it. ICOHP (more negative for a stronger covalent bond, and not a bond energy) and the bond order ICOBI come from our DFT code's own, still provisional projection, and compare only between bonds of the same elements. Bader's charges are left out where their basins are in doubt. Löwdin's depend on the projection, and show only trends.", "added_atoms": [{"atoms": "1 F, bonded to 3 Al", "height_over_those_Å": 0.85, "Bader_charge_e": -0.92, "Löwdin_charge_e": -0.44, "F–Al": {"length_Å": 2.006, "range_Å": [1.8, 2.11], "ICOHP_eV": -3.48, "ICOBI": 0.26}}, {"atoms": "1 F, bonded to 1 Al", "height_over_those_Å": 1.56, "Bader_charge_e": -0.89, "Löwdin_charge_e": -0.55, "F–Al": {"length_Å": 1.667, "ICOHP_eV": -7.66, "ICOBI": 0.61}}], "lowest_and_highest_added_atom_over_the_starting_top_Å": [0.09, 1.48], "mean_distance_to_the_nearest_like_added_atom_Å": {"F": 2.72}, "the_surface's_atoms": [{"atoms": "2 Al, bonded to 1 F of the added atoms", "rise_Å": -0.06, "Bader_charge_e": [2.58, 2.59], "change_of_Löwdin_charge_e": 0.03, "back_bonds_an_atom": {"before": 5.5, "kept": 4.5, "lost_in_the_exchange": 1.0}, "kept_back_bonds": {"to": "O", "length_Å": [1.909, 1.863], "ICOHP_eV": [-4.61, -5.13], "ICOBI": [0.407, 0.448]}}, {"atoms": "1 Al, bonded to 2 F of the added atoms", "rise_Å": 0.33, "Bader_charge_e": [2.58, 2.61], "change_of_Löwdin_charge_e": 0.05, "back_bonds_an_atom": {"before": 5.0, "kept": 4.0, "lost_in_the_exchange": 1.0}, "kept_back_bonds": {"to": "O", "length_Å": [1.88, 1.976], "ICOHP_eV": [-4.82, -4.11], "ICOBI": [0.442, 0.374]}}], "broken_back_bonds_in_the_cell": 0}, "levels_eV": {"about": "The edges are the highest filled and lowest empty levels on the mesh, from the vacuum over the top face. The whole slab's are often states of its untreated back, so the upper half's take only levels with a third or more of their weight above about the starting slab's middle, and can jump by 1 eV or more as a level crosses that share. They are a thin slab's, which may be surface states, and aren't the bulk's ionisation energy or electron affinity.", "edges": {"r²SCAN+rVV10": {"before": {"whole_slab": [-6.56, -1.76], "upper_half": [-6.56, -1.76]}, "after": {"whole_slab": [-7.09, -2.27], "upper_half": [-7.09, -2.08]}}, "HSE06": {"before": {"whole_slab": [-7.35, -1.57], "upper_half": [-7.35, -1.57]}, "after": {"whole_slab": [-7.9, -2.1], "upper_half": [-7.9, -1.9]}}}, "rise_of_the_vacuum_level_over_the_held_atoms'_potential": {"r²SCAN+rVV10": 0.55, "RPBE": 0.54, "rev-vdW-DF2": 0.53, "HSE06": 0.57}}, "other_structures": {"others_that_r²SCAN+rVV10_relaxed_to_within_0.01_to_0.2_eV_a_cell": 2, "some_with_other_sites_or_bonds (which needn't be the next lowest)": [{"r²SCAN+rVV10_energy_above_this_one_eV_a_cell": 0.15, "added_atoms": "1 F bonded to 1 Al; 1 F bonded to 3 Al. Broken bonds of the surface's own: 1."}]}, "structure": {"about": "Relaxed in r²SCAN+rVV10, in Cartesian Å, and without its 80 deepest atoms.", "cell": [[10.798, 0.0, 0.0], [0.674, 11.272, 0.0], [0.0, 0.0, 28.0]], "added": ["F 4.26 9.16 12.48", "F 4.71 6.87 11.08"], "others": ["O 4.19 4.33 10.99", "O 10.79 6.58 10.99", "O 11.25 9.24 10.99", "O 8.35 2.08 10.99", "O 2.22 2.48 10.99", "O 8.82 4.73 10.98", "O 6.59 8.82 10.98", "O 6.39 0.21 10.98", "O 2.40 11.10 10.96", "Al 4.82 8.97 10.92", "Al 1.34 7.76 10.62", "Al 9.06 6.51 10.59", "Al 7.94 9.99 10.59", "Al 9.70 3.24 10.59", "Al 3.08 0.98 10.59", "Al 2.45 4.25 10.59", "Al 6.63 1.97 10.59", "Al 0.69 11.00 10.59", "Al 5.57 5.39 10.54", "O 2.99 8.50 10.10", "O 2.25 6.06 10.10", "O 7.13 6.29 10.09", "O 8.82 8.30 10.08", "O 4.73 1.79 10.07", "O 10.57 1.54 10.07", "O 0.55 4.05 10.07", "O 9.58 10.80 10.07", "O 6.41 3.78 10.04", "O 4.63 10.60 10.04", "Al 6.95 8.01 9.33", "Al 2.85 10.23 9.32", "Al 10.31 9.13 9.31", "Al 0.42 5.75 9.31", "Al 1.27 2.38 9.31", "Al 8.79 1.23 9.31", "Al 5.45 0.12 9.30", "Al 7.91 4.63 9.29", "Al 4.58 3.45 9.29", "Al 3.68 6.94 9.24", "O 5.16 8.10 8.92", "O 4.80 5.47 8.87", "O 0.63 7.69 8.87", "O 9.40 5.88 8.86", "O 7.22 9.95 8.86", "O 9.00 3.19 8.86", "O 1.04 10.38 8.86", "O 2.79 3.64 8.86", "O 6.98 1.37 8.85", "O 2.38 0.96 8.85", "O 7.68 7.73 7.60", "O 3.52 9.98 7.59", "O 1.09 5.48 7.59", "O 7.28 5.05 7.58", "O 9.71 9.55 7.58", "O 5.27 3.23 7.58", "O 9.46 0.97 7.58", "O 0.67 2.80 7.58", "O 4.85 0.55 7.58", "O 3.08 7.31 7.56", "Al 4.61 8.53 7.22", "Al 7.90 9.65 7.20", "Al 11.22 10.78 7.19", "Al 8.77 6.29 7.19", "Al 3.04 0.64 7.19", "Al 5.47 5.16 7.19", "Al 6.36 1.76 7.19", "Al 2.17 4.02 7.19", "Al 9.66 2.89 7.19", "Al 1.27 7.41 7.18"]}, "run_times": ["r²SCAN+rVV10 relaxation of the starting surface in our DFT code, with other functionals' single points (150 atoms): 1,498 s on 16 vCPUs (Intel Xeon).", "r²SCAN+rVV10 relaxations of a gas in our DFT code, with other functionals' single points, 4 runs (2 to 3 atoms): 143 to 1,851 s each on 8 vCPUs (AMD EPYC).", "relaxations with the treatment undone, on the learned potential PET-MAD-S (1.6): 227 s on 16 vCPUs (AMD EPYC 9755).", "HSE06 single points in our DFT code, from r²SCAN+rVV10's states (150 atoms): 586 s on 32 vCPUs (Intel Xeon).", "basin hopping on the learned potentials PET-MAD-XS and PET-MAD-S (1.6), 2 runs (151 atoms): 3,116 to 3,165 s each on 16 vCPUs (AMD EPYC).", "r²SCAN+rVV10 relaxations of a coverage's candidates in our DFT code, with other functionals' single points (151 atoms): 1,591 s on 16 vCPUs (AMD EPYC).", "relaxations with a learned potential, and not DFT, 2 runs (151 atoms): 2 s each on one shared H100.", "a look for atoms to remove, on the learned potential PET-MAD-S (1.6): 1 s on 16 vCPUs (AMD EPYC).", "HSE06 single points in our DFT code, from r²SCAN+rVV10's states (151 atoms): 34 s on one H100."]}